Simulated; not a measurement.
{"formula": "DyCl3", "space_group": "Cmcm", "property": "large polarons", "method": {"name": "r²SCAN+rVV10, by Fröhlich's model and Feynman's solution of it, from the band masses, the Born charges and the vibrations at Γ, with the response to a field in r²SCAN", "program": "our DFT code", "known_error": "In our tests on six simple semiconductors and halides, the electrons' coupling lay within 20% of the value that follows from measurements in five (listed by Devreese, arXiv:cond-mat/0004497) and was half of it in CuCl (whose measured phonon we took from memory), and holes, edges of d or f bands and compounds of Pb, Bi or Po weren't tested; none of those tests used our PAW files with 4f in the core."}, "notes": ["With 4f held in the core, the band edges are those of the other electrons, and the real crystal may have a 4f level between them.", "Masses are in electron masses, at the polar phonons' energy from each band edge, and α is the Fröhlich coupling. The model leaves out short-range forces, which can trap a carrier whatever its α.", "Here k is in the reciprocal vectors of the cell that is given.", "The remaining notes are on the crystal's structure and ground state.", "Dy is calculated as trivalent, with its 4f electrons held in the core, so their moment and levels are left out. Its PAW file is pslibrary's, regenerated with an added f projector that was set by agreement with VASP.", "The gap in r²SCAN+rVV10 is usually too narrow, but the 4f levels that are left out, above all Pr's and Tb's, can really lie inside a wide gap, and make the real one narrower still."], "caution": "Some of these results are doubtful; see the notes after them.", "values": {"electron_frohlich_coupling": 3.45, "electron_polaron_binding_meV": 105, "electron_polaron_mass_m_e": 2.4, "hole_frohlich_coupling": 3.94, "hole_polaron_binding_meV": 124, "hole_polaron_mass_m_e": null, "mean_longitudinal_polar_phonon_meV": 29}, "structure": {"cell": {"a": 3.781, "b": 11.759, "c": 8.444}, "sites": [["Dy", "4c", 0, 0.2427, 0.25], ["Cl", "4c", 0, 0.5848, 0.25], ["Cl", "8f", 0, 0.1477, 0.5664]], "relaxed_in": "r²SCAN+rVV10", "starting_structure": "a measured one from the Crystallography Open Database"}, "ground_state": {"method": "r²SCAN+rVV10", "program": "our DFT code", "energy_above_hull_meV_per_atom": 0, "magnetic_order_without_4f_moments": "none"}, "notes_on_the_results": {"notes": ["ε∞ is 3.59 and ε₀ is 7.97, and 1/ε∞ − 1/ε₀, as a mean over directions, is 0.148. The longitudinal polar modes that screen most lie between 21 and 34 meV.", "Electrons, at the zone-boundary point k = (0, 1, 0): the conductivity mass is 1.1, and α uses ⟨√m⟩² = 1.2. Summed over the polar modes, α is 3.45, and with a mean phonon of 29 meV the length √(ħ/2mω) is 10.7 Å. The polaron is bound by 105 meV, and its mass is 2.4.", "Holes, at Γ: the conductivity mass is 1.1, and α uses ⟨√m⟩² = 1.6. Summed over the polar modes, α is 3.94, and with a mean phonon of 30 meV the length √(ħ/2mω) is 8.9 Å. The polaron is bound by 124 meV, and its mass is 9.9. With the band's anisotropy, the coupling is taken to add to the polaron's mass as α = 6.41 would in a round band. By direction and band, the masses run from about 0.39 to 5.5 or more, so one mass stands for them only roughly. The polaron's mass counts as no value, since at so strong a coupling it rises steeply with any error in α, and the carrier may trap itself."]}, "run_times": {"this_property": ["Our DFT code, r²SCAN+rVV10 finite-difference Γ-point phonons with their ground state (8 atoms, 48 k-points): 97 s on 16 vCPUs (AMD EPYC).", "Our DFT code, r²SCAN DFPT permittivity and Born charges with their ground state (8 atoms, 48 k-points, 48-point k-mesh for the field's response in a reduced basis, 240-point k-mesh for the sum of the electric susceptibility): 3.4 min on 4 vCPUs (Intel Xeon Platinum 8259CL).", "Our DFT code, r²SCAN+rVV10 single point with band energies, 2 runs (8 atoms, 48 k-points, bands at 56 k-points): 10 to 14 s each on 4 vCPUs.", "Together these used 41 vCPU-minutes."]}}